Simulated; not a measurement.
{"series": "The Cu–Zr system: Hall coefficients", "what_changes": "the structure, and the share of Zr where the formulas differ", "about": "These values are gathered from the members' own records, and the series may have further members that aren't given here. A pair of members is compared in the methods that have both. The methods disagree on it if two put it in opposite orders, each by more than any stated margin, and it's otherwise too close to tell if one is within that margin. Signs are counted likewise. A percentage is null where the mean size is within the margin. Agreement between methods doesn't show that they're right.", "quantities": [{"quantity": "the mean weak-field Hall coefficient at 295 K, for equal mean free paths, in 1e-10 m³/C", "methods_and_checks": ["Plane-wave PAW DFT, on perfect crystals at zero pressure, some of which may really be disordered, or stable only at another pressure or temperature. The main method is r²SCAN. Every method takes the main one's 0 K lattice. The transport is semiclassical, and the scattering isn't calculated: all states are assumed to have equal paths. The mean is a third of the Hall tensor's trace, and is negative for electrons. Our Hall coefficients missed their lab check, which was fixed beforehand for equal paths. In 15 nonmagnetic compounds at room temperature, two of them silicides and none an aluminide, the main method's differed from the measured ones by a median 59%, with one sign wrong, and 5 of 14 elements' signs were wrong too. For equal times the compounds' differed by 57%, with no sign wrong. With the phonons' own scattering they differed by 39%, with no sign wrong, in the 14 that gave a value. Most of the measurements are of films or were read off figures, and three doubtful ones were left out. Other studies of three of our worst misses, which we looked for only afterwards, differ from those used by up to tenfold and lie nearer to ours, so these figures may overstate our errors up to twofold."], "members": [{"member": "ZrCu5 (F-43m)", "note": "The mean Hall coefficient's sign depends on the scattering: r²SCAN's for equal paths is the opposite of that for equal times and the phonons' own scattering in r²SCAN, and so may be wrong.", "r²SCAN": 0.503, "PBEsol": 0.737, "LAK": 0.377, "HSE06": -1.45, "r²SCAN with spin–orbit coupling": 0.504}, {"member": "ZrCu (P2_1/m)", "note": "In HSE06 the program warned of a possible lower state, with a gap or unpaired spins, though true metals can get that warning too. None was searched for. Its lattice has imaginary harmonic phonons at 295 K in r²SCAN, PBEsol and RPBE, of up to 7.2i meV. Whether the real crystal keeps this structure wasn't calculated. The mean Hall coefficient's sign depends on the scattering: r²SCAN's for equal paths is the opposite of that for equal times, and so may be wrong. In r²SCAN its bands' parts of the mean Hall coefficient for equal paths nearly cancel, so unequal scattering could change even its sign.", "r²SCAN": 0.183, "PBEsol": -0.204, "LAK": 0.287, "HSE06": 0.652, "r²SCAN with spin–orbit coupling": 0.162}, {"member": "Zr2Cu (C2/m)", "note": "In HSE06 the program warned of a possible lower state, with a gap or unpaired spins, though true metals can get that warning too. None was searched for. The mean Hall coefficient's sign depends on the scattering: r²SCAN's for equal paths is the opposite of that for equal times and the phonons' own scattering in r²SCAN, and so may be wrong. In r²SCAN its bands' parts of the mean Hall coefficient for equal paths nearly cancel, so unequal scattering could change even its sign.", "r²SCAN": 0.138, "PBEsol": -0.161, "LAK": 0.222, "HSE06": 0.079, "r²SCAN with spin–orbit coupling": 0.126}, {"member": "Zr2Cu (I4/mmm)", "note": "Its lattice has imaginary harmonic phonons at 295 K in PBEsol, of up to 0.49i meV. Whether the real crystal keeps this structure wasn't calculated. The mean Hall coefficient's sign depends on the scattering: r²SCAN's for equal paths is the opposite of that for equal times and the phonons' own scattering in r²SCAN and RPBE, and so may be wrong.", "r²SCAN": -3.14, "PBEsol": -3.55, "LAK": -2.66, "HSE06": -2.62, "r²SCAN with spin–orbit coupling": -3.2}], "agreement": {"margin": 0.05, "all methods": {"on_each_member's_sign": {"agree": 1, "disagree": 3}, "on_each_pair's_order": {"agree": 3, "disagree": 2, "too_close_to_tell": 1}}, "PBEsol against r²SCAN": {"on_each_member's_sign": {"agree": 2, "disagree": 2}, "on_each_pair's_order": {"agree": 5, "disagree": 0, "too_close_to_tell": 1}, "mean_difference": -0.215, "mean_absolute_difference_as_percent_of_the_mean_size": 33.6, "mean_absolute_difference_in_changes_between_members_as_percent_of_their_mean_size": 18.4}, "LAK against r²SCAN": {"on_each_member's_sign": {"agree": 4, "disagree": 0}, "on_each_pair's_order": {"agree": 5, "disagree": 0, "too_close_to_tell": 1}, "mean_difference": 0.135, "mean_absolute_difference_as_percent_of_the_mean_size": 20.0, "mean_absolute_difference_in_changes_between_members_as_percent_of_their_mean_size": 16.7}, "HSE06 against r²SCAN": {"on_each_member's_sign": {"agree": 3, "disagree": 1}, "on_each_pair's_order": {"agree": 3, "disagree": 2, "too_close_to_tell": 1}, "mean_difference": -0.256, "mean_absolute_difference_as_percent_of_the_mean_size": 75.7, "mean_absolute_difference_in_changes_between_members_as_percent_of_their_mean_size": 72.4}, "r²SCAN with spin–orbit coupling against r²SCAN": {"on_each_member's_sign": {"agree": 4, "disagree": 0}, "on_each_pair's_order": {"agree": 5, "disagree": 0, "too_close_to_tell": 1}, "mean_difference": -0.023, "mean_absolute_difference_as_percent_of_the_mean_size": 2.4, "mean_absolute_difference_in_changes_between_members_as_percent_of_their_mean_size": 1.7}}}, {"quantity": "the mean weak-field Hall coefficient at 295 K, for equal relaxation times, in 1e-10 m³/C", "methods_and_checks": ["Plane-wave PAW DFT, on perfect crystals at zero pressure, some of which may really be disordered, or stable only at another pressure or temperature. The main method is r²SCAN. Every method takes the main one's 0 K lattice. The transport is semiclassical, and the scattering isn't calculated: all states are assumed to have equal times. The mean is a third of the Hall tensor's trace, and is negative for electrons. Our Hall coefficients missed their lab check, which was fixed beforehand for equal paths. In 15 nonmagnetic compounds at room temperature, two of them silicides and none an aluminide, the main method's differed from the measured ones by a median 59%, with one sign wrong, and 5 of 14 elements' signs were wrong too. For equal times the compounds' differed by 57%, with no sign wrong. With the phonons' own scattering they differed by 39%, with no sign wrong, in the 14 that gave a value. Most of the measurements are of films or were read off figures, and three doubtful ones were left out. Other studies of three of our worst misses, which we looked for only afterwards, differ from those used by up to tenfold and lie nearer to ours, so these figures may overstate our errors up to twofold."], "members": [{"member": "ZrCu5 (F-43m)", "note": "The mean Hall coefficient's sign depends on the scattering: r²SCAN's for equal paths is the opposite of that for equal times and the phonons' own scattering in r²SCAN, and so may be wrong.", "r²SCAN": -0.575, "PBEsol": -0.342, "LAK": -0.66, "HSE06": -1.35, "r²SCAN with spin–orbit coupling": -0.574}, {"member": "ZrCu (P2_1/m)", "note": "In HSE06 the program warned of a possible lower state, with a gap or unpaired spins, though true metals can get that warning too. None was searched for. Its lattice has imaginary harmonic phonons at 295 K in r²SCAN, PBEsol and RPBE, of up to 7.2i meV. Whether the real crystal keeps this structure wasn't calculated. The mean Hall coefficient's sign depends on the scattering: r²SCAN's for equal paths is the opposite of that for equal times, and so may be wrong. In r²SCAN its bands' parts of the mean Hall coefficient for equal paths nearly cancel, so unequal scattering could change even its sign.", "r²SCAN": -0.584, "PBEsol": -0.849, "LAK": -0.697, "HSE06": 0.008, "r²SCAN with spin–orbit coupling": -0.549}, {"member": "Zr2Cu (C2/m)", "note": "In HSE06 the program warned of a possible lower state, with a gap or unpaired spins, though true metals can get that warning too. None was searched for. The mean Hall coefficient's sign depends on the scattering: r²SCAN's for equal paths is the opposite of that for equal times and the phonons' own scattering in r²SCAN, and so may be wrong. In r²SCAN its bands' parts of the mean Hall coefficient for equal paths nearly cancel, so unequal scattering could change even its sign.", "r²SCAN": -1.33, "PBEsol": -0.832, "LAK": -2.29, "HSE06": -2.4, "r²SCAN with spin–orbit coupling": -1.4}, {"member": "Zr2Cu (I4/mmm)", "note": "Its lattice has imaginary harmonic phonons at 295 K in PBEsol, of up to 0.49i meV. Whether the real crystal keeps this structure wasn't calculated. The mean Hall coefficient's sign depends on the scattering: r²SCAN's for equal paths is the opposite of that for equal times and the phonons' own scattering in r²SCAN and RPBE, and so may be wrong.", "r²SCAN": 0.31, "PBEsol": -0.37, "LAK": 0.979, "HSE06": 0.852, "r²SCAN with spin–orbit coupling": 0.144}], "agreement": {"margin": 0.05, "all methods": {"on_each_member's_sign": {"agree": 2, "disagree": 1, "too_close_to_tell": 1}, "on_each_pair's_order": {"agree": 3, "disagree": 1, "too_close_to_tell": 2}}, "PBEsol against r²SCAN": {"on_each_member's_sign": {"agree": 3, "disagree": 1}, "on_each_pair's_order": {"agree": 3, "disagree": 0, "too_close_to_tell": 3}, "mean_difference": -0.0535, "mean_absolute_difference_as_percent_of_the_mean_size": 59.9, "mean_absolute_difference_in_changes_between_members_as_percent_of_their_mean_size": 81.8}, "LAK against r²SCAN": {"on_each_member's_sign": {"agree": 4, "disagree": 0}, "on_each_pair's_order": {"agree": 5, "disagree": 0, "too_close_to_tell": 1}, "mean_difference": -0.122, "mean_absolute_difference_as_percent_of_the_mean_size": 65.3, "mean_absolute_difference_in_changes_between_members_as_percent_of_their_mean_size": 99.7}, "HSE06 against r²SCAN": {"on_each_member's_sign": {"agree": 3, "disagree": 0, "too_close_to_tell": 1}, "on_each_pair's_order": {"agree": 5, "disagree": 0, "too_close_to_tell": 1}, "mean_difference": -0.178, "mean_absolute_difference_as_percent_of_the_mean_size": 106.4, "mean_absolute_difference_in_changes_between_members_as_percent_of_their_mean_size": 127.9}, "r²SCAN with spin–orbit coupling against r²SCAN": {"on_each_member's_sign": {"agree": 4, "disagree": 0}, "on_each_pair's_order": {"agree": 5, "disagree": 0, "too_close_to_tell": 1}, "mean_difference": -0.05, "mean_absolute_difference_as_percent_of_the_mean_size": 9.7, "mean_absolute_difference_in_changes_between_members_as_percent_of_their_mean_size": 13.7}}}, {"quantity": "the mean weak-field Hall coefficient at 295 K, for the phonons' own scattering, in 1e-10 m³/C", "methods_and_checks": ["Plane-wave PAW DFT, on perfect crystals at zero pressure, some of which may really be disordered, or stable only at another pressure or temperature. The main method is r²SCAN. The linearised Boltzmann equation was solved at 295 K, at each functional's own 0 K lattice and without spin–orbit coupling, with harmonic phonons and their couplings from density-functional perturbation theory. It leaves out thermal expansion, anharmonicity, defects and all other scattering. The mean is a third of the Hall tensor's trace, and is negative for electrons. Our Hall coefficients missed their lab check, which was fixed beforehand for equal paths. In 15 nonmagnetic compounds at room temperature, two of them silicides and none an aluminide, the main method's differed from the measured ones by a median 59%, with one sign wrong, and 5 of 14 elements' signs were wrong too. For equal times the compounds' differed by 57%, with no sign wrong. With the phonons' own scattering they differed by 39%, with no sign wrong, in the 14 that gave a value. Most of the measurements are of films or were read off figures, and three doubtful ones were left out. Other studies of three of our worst misses, which we looked for only afterwards, differ from those used by up to tenfold and lie nearer to ours, so these figures may overstate our errors up to twofold."], "members": [{"member": "ZrCu5 (F-43m)", "r²SCAN": -0.667}, {"member": "ZrCu (P2_1/m)", "note": "In HSE06 the program warned of a possible lower state, with a gap or unpaired spins, though true metals can get that warning too. None was searched for. Its lattice has imaginary harmonic phonons at 295 K in r²SCAN, PBEsol and RPBE, of up to 7.2i meV. Whether the real crystal keeps this structure wasn't calculated. There's no value in r²SCAN, PBEsol and RPBE."}, {"member": "Zr2Cu (C2/m)", "note": "In HSE06 the program warned of a possible lower state, with a gap or unpaired spins, though true metals can get that warning too. None was searched for. In r²SCAN the program puts the Hall tensor's numerical error at over 5%.", "r²SCAN": -0.404}, {"member": "Zr2Cu (I4/mmm)", "note": "Its lattice has imaginary harmonic phonons at 295 K in PBEsol, of up to 0.49i meV. Whether the real crystal keeps this structure wasn't calculated. There's no value in PBEsol.", "r²SCAN": 2.29, "RPBE": 1.41}]}, {"quantity": "the transverse magnetoresistance at 295 K, in 10 T and for a path of 10 nm, in %", "methods_and_checks": ["Plane-wave PAW DFT, on perfect crystals at zero pressure, some of which may really be disordered, or stable only at another pressure or temperature. The main method is r²SCAN. Every method takes the main one's 0 K lattice. The transport is semiclassical, and the scattering isn't calculated: all states are assumed to have equal paths. It's a mean over three axes at right angles, and has no lab check."], "members": [{"member": "ZrCu5 (F-43m)", "r²SCAN": 0.76, "PBEsol": 0.81, "LAK": 0.77, "HSE06": 0.87, "r²SCAN with spin–orbit coupling": 0.76}, {"member": "ZrCu (P2_1/m)", "note": "In HSE06 the program warned of a possible lower state, with a gap or unpaired spins, though true metals can get that warning too. None was searched for. Its lattice has imaginary harmonic phonons at 295 K in r²SCAN, PBEsol and RPBE, of up to 7.2i meV. Whether the real crystal keeps this structure wasn't calculated.", "r²SCAN": 1.3, "PBEsol": 1.4, "LAK": 1.2, "HSE06": 1.3, "r²SCAN with spin–orbit coupling": 1.4}, {"member": "Zr2Cu (C2/m)", "note": "In HSE06 the program warned of a possible lower state, with a gap or unpaired spins, though true metals can get that warning too. None was searched for.", "r²SCAN": 1.9, "PBEsol": 2.0, "LAK": 1.9, "HSE06": 1.9, "r²SCAN with spin–orbit coupling": 1.8}, {"member": "Zr2Cu (I4/mmm)", "note": "Its lattice has imaginary harmonic phonons at 295 K in PBEsol, of up to 0.49i meV. Whether the real crystal keeps this structure wasn't calculated.", "r²SCAN": 2.1, "PBEsol": 2.0, "LAK": 2.3, "HSE06": 2.4, "r²SCAN with spin–orbit coupling": 1.8}], "agreement": {"margin": 0.01, "all methods": {"on_each_member's_sign": {"agree": 4, "disagree": 0}, "on_each_pair's_order": {"agree": 5, "disagree": 0, "too_close_to_tell": 1}}, "PBEsol against r²SCAN": {"on_each_member's_sign": {"agree": 4, "disagree": 0}, "on_each_pair's_order": {"agree": 5, "disagree": 0, "too_close_to_tell": 1}, "mean_difference": 0.0375, "mean_absolute_difference_as_percent_of_the_mean_size": 5.8, "mean_absolute_difference_in_changes_between_members_as_percent_of_their_mean_size": 14.1}, "LAK against r²SCAN": {"on_each_member's_sign": {"agree": 4, "disagree": 0}, "on_each_pair's_order": {"agree": 6, "disagree": 0}, "mean_difference": 0.0275, "mean_absolute_difference_as_percent_of_the_mean_size": 5.1, "mean_absolute_difference_in_changes_between_members_as_percent_of_their_mean_size": 19.7}, "HSE06 against r²SCAN": {"on_each_member's_sign": {"agree": 4, "disagree": 0}, "on_each_pair's_order": {"agree": 6, "disagree": 0}, "mean_difference": 0.102, "mean_absolute_difference_as_percent_of_the_mean_size": 6.8, "mean_absolute_difference_in_changes_between_members_as_percent_of_their_mean_size": 21.9}, "r²SCAN with spin–orbit coupling against r²SCAN": {"on_each_member's_sign": {"agree": 4, "disagree": 0}, "on_each_pair's_order": {"agree": 5, "disagree": 0, "too_close_to_tell": 1}, "mean_difference": -0.075, "mean_absolute_difference_as_percent_of_the_mean_size": 8.3, "mean_absolute_difference_in_changes_between_members_as_percent_of_their_mean_size": 28.1}}}]}